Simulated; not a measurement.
{"formula": "NaAgGeBr4", "space_group": "Imma", "property": "spin–orbit splittings at the band edges", "method": {"name": "r²SCAN with spin–orbit coupling", "program": "dft", "known_error": "In our tests on 11 semiconductors with no atom heavier than tellurium, r²SCAN's split-off energies were typically 5% under the measured ones (in Carrier and Wei, arXiv:cond-mat/0403409), while its gaps are usually too narrow, and its spin splittings have had only one test against measurement (Sakano et al., arXiv:1205.3005)."}, "notes": ["The bands, and so the gap, were made self-consistent with spin–orbit coupling, with no atom moved.", "The crystal has an inversion, which with time reversal keeps every level twofold, so no band's spins are split.", "Coordinates of k are in the reciprocal axes of the conventional cell.", "The remaining notes are on the crystal's structure and ground state.", "r²SCAN+rVV10 puts Cu's and Ag's filled d levels too high, so such a compound's gap is typically 1 to 2 eV too narrow, and can close."], "values": {"r²SCAN_gap_without_the_coupling_eV": 2.57, "r²SCAN_gap_with_the_coupling_eV": 2.55, "valence_top_at": "zone-boundary point k = (0, 0, 1)", "conduction_bottom_at": "zone-boundary point k = (0.5, 0, 0.5)", "valence_spin_splitting_meV": 0, "valence_spin_splitting_coefficient_α_eV_Å": 0, "conduction_spin_splitting_meV": 0, "conduction_spin_splitting_coefficient_α_eV_Å": 0}, "structure": {"cell": {"a": 8.17, "b": 8.233, "c": 12.015}, "sites": [["Na", "4c", 0.25, 0.25, 0.25], ["Ag", "4e", 0, 0.25, 0.6363], ["Ge", "4a", 0, 0, 0], ["Br", "8h", 0, 0.0074, 0.2311], ["Br", "8i", 0.2404, 0.25, 1.0037]], "relaxed_in": "r²SCAN+rVV10", "starting_structure": "a calculated one from the Alexandria database"}, "ground_state": {"method": "r²SCAN+rVV10", "program": "dft", "energy_above_hull_meV_per_atom": 38, "magnetic_order": "none"}, "notes_on_the_results": {"notes": ["Without the coupling, neither edge is a threefold level that lies clear of the other bands, so no split-off energy is given."]}, "run_times": {"this_property": ["r²SCAN single point, 2 runs (14 atoms): 12 s (3×3×3 k-mesh) and 25 s (5×5×5 k-mesh) on 4 vCPUs (Intel Xeon).", "r²SCAN single point with band energies (14 atoms, 3×3×3 k-mesh, bands at 55 k-points): 14 s on 16 vCPUs (Intel Xeon).", "r²SCAN single point with band energies, 2 runs (14 atoms, 3×3×3 k-mesh): 24 s (bands at 32 k-points) and 47 s (bands at 22 k-points) on 4 vCPUs (Intel Xeon).", "r²SCAN+SOC single point with band energies (14 atoms, 3×3×3 k-mesh, with a search for the band edges over many further k-points): 16 s on 16 vCPUs (Intel Xeon).", "Together these used 15 vCPU-minutes."]}}